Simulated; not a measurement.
{"formula": "LiSr2InBr6", "space_group": "R3", "property": "spin–orbit splittings at the band edges", "method": {"name": "r²SCAN with spin–orbit coupling", "program": "dft", "known_error": "In our tests on 11 semiconductors with no atom heavier than tellurium, r²SCAN's split-off energies were typically 5% under the measured ones (in Carrier and Wei, arXiv:cond-mat/0403409), while its gaps are usually too narrow, and its spin splittings have had only one test against measurement (Sakano et al., arXiv:1205.3005)."}, "notes": ["The bands, and so the gap, were made self-consistent with spin–orbit coupling, with no atom moved.", "Coordinates of k are in the reciprocal axes of the conventional cell.", "The remaining notes are on the crystal's structure and ground state.", "The gap of a halide in r²SCAN+rVV10 is typically 25 to 35% too narrow, by our tests."], "values": {"r²SCAN_gap_without_the_coupling_eV": 3.56, "r²SCAN_gap_with_the_coupling_eV": 3.53, "valence_top_at": "near k = (0, 0.25, 1.38)", "conduction_bottom_at": "zone-boundary point k = (0, 0, 1.5)", "valence_spin_splitting_meV": 17, "conduction_spin_splitting_meV": 0, "conduction_spin_splitting_coefficient_α_eV_Å": 0.06}, "structure": {"cell": {"a": 7.565, "c": 20.488}, "sites": [["Li", "3a", 0, 0, 0], ["Sr", "3a", 0, 0, 0.1948], ["Sr", "3a", 0, 0, 0.6811], ["In", "3a", 0, 0, 0.4865], ["Br", "9b", 0.0258, 0.3497, 0.5983], ["Br", "9b", 0.0555, 0.6891, 0.7563]], "relaxed_in": "r²SCAN+rVV10", "starting_structure": "a calculated one from the Alexandria database"}, "ground_state": {"method": "r²SCAN+rVV10", "program": "dft", "energy_above_hull_meV_per_atom": 81, "magnetic_order": "none"}, "notes_on_the_results": {"notes": ["Without the coupling, neither edge is a threefold level that lies clear of the other bands, so no split-off energy is given.", "Spins at the valence edge: the band's two branches lie 17 meV apart. The edge is a valley away from the k-points at which time reversal makes them meet, so it has no linear coefficient. Of such points the band comes nearest to the edge at the zone-boundary point k = (0, 0, 1.5), 33 meV lower, near which its branches part by 2αk, with α of 0.06 eV Å across [0 0 1] and under 0.05 along it.", "Spins at the conduction edge: the band's two branches lie within 1 meV of each other. Near the zone-boundary point k = (0, 0, 1.5) they part by 2αk, with a linear coefficient α of 0.06 eV Å across [0 0 1] and next to nothing along it. The spins mix Rashba's pattern with a radial one. Their component along any one axis makes up at most 49% of their squared length, with each direction of k weighted by its splitting squared. Rashba's pattern makes up 76% of the spins' squared length, with the same weights."]}, "run_times": {"this_property": ["r²SCAN single point, 2 runs (10 atoms): 8 s (3×3×3 k-mesh) and 16 s (5×5×5 k-mesh) on 4 vCPUs (Intel Xeon).", "r²SCAN single point with band energies, 2 runs (10 atoms, 3×3×3 k-mesh): 15 s (bands at 18 k-points) and 24 s (bands at 52 k-points) on 4 vCPUs (Intel Xeon).", "r²SCAN+SOC single point with band energies (10 atoms, 3×3×3 k-mesh, with a search for the band edges over many further k-points): 45 s on 16 vCPUs (Intel Xeon).", "Together these used 16 vCPU-minutes."]}}